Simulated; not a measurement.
{"material": "Na(110) on TiO₂(110) (rutile structure)", "family": "metal films on ceramics with which they would react", "design": {"metal": "Na(110)", "substrate": "TiO2(110)"}, "interface": "Na(110) on TiO₂(110) (rutile structure)", "metal_structure": "bcc", "model": "A clean film on a clean face, at 0 K. It is strained to a common cell with at least six of its atoms to a layer, and never to a smaller one or a multiple of that, even where the two lattices match, so it usually meets the face at many different sites. The work of adhesion is the work to part them, or twice the metal's surface energy if that is less. The contact angle follows from it by the Young–Dupré equation.", "method": "r²SCAN+rVV10 with PAW, in the DFT code. The film was then moved to slabs of six and of seven layers, relaxed beforehand in the face's smallest cell. The work to part is the mean on those two, and the DFT structure and the distances are on seven layers. The ceramic's surface energy is the mean for slabs of six and of seven layers, which give 0.87 and 0.96 J/m², by r²SCAN+rVV10, with its own PAW datasets and a smooth cutoff centred on 540 eV. Those two had every atom free, 0.05 eV of smearing and a dipole correction. Each material's crystal, the ceramic's surface energy, the metal's and an insulator's band edges were calculated once beforehand, and aren't among this design's timed runs. The crystals and edges are from the DFT code, and a surface energy whose method isn't given above is from the DFT code.", "check_against_measurements": {"summary": "This method failed its check. On 45 pairs that would react, changes in the work of adhesion were 1.3 J/m² from those of liquid drops, mostly read at second hand, where 0.45 was allowed and predicting none gives 0.94. Under half of the large changes had the right sign. The drops' works were divided by 0.78, for temperature. A real drop lies on the products of its reaction, while this film lies on the unreacted crystal. The angle was not scored, and the height and any barrier are unchecked.", "properties": {}}, "warnings": ["There is no Hubbard U, and no spin unless the metal is a magnet, so electrons that pass to the oxide's cations are poorly described."], "caution": "Some of these results are doubtful; see the notes after them.", "work_of_adhesion_J_per_m2": 0.53, "work_to_part_J_per_m2": 1.43, "work_to_part_before_sides_relax_J_per_m2": null, "work_to_part_by_PET_MAD_J_per_m2": null, "given_back_as_sides_relax_J_per_m2": null, "contact_angle_degrees": 0, "metal_surface_energy_J_per_m2": 0.26, "ceramic_surface_energy_mean_of_both_faces_J_per_m2": 0.91, "first_layer_above_highest_ceramic_atom_angstrom": 1.23, "first_layer_to_nearest_ceramic_atom": {"Na–O": {"least_angstrom": 2.21, "mean_angstrom": 2.26, "film_atoms": 8, "film_atoms_near_the_least": 8, "near_means_within_angstrom": 0.35}, "Na–Ti": {"least_angstrom": 2.9, "mean_angstrom": 3.01, "film_atoms": 8, "film_atoms_near_the_least": 8, "near_means_within_angstrom": 0.35}}, "in_the_top_angstrom_of_a_cell_of_the_bare_face": "1 O", "area_angstrom2": 95.7, "film_principal_strains": [-0.0164, -0.0296], "angle_as_laid_between_film_shortest_in_plane_bond_and_face_shortest_repeat_degrees": 43.3, "k_mesh": [4, 2, 1], "electron_barrier_with_HSE06_edges_eV": null, "ceramic_HSE06_gap_on_its_mesh_eV": 3.39, "barrier_range_over_the_middle_atoms_eV": null, "barrier_definition": "The bulk's HSE06 conduction edge, lined up on the electrostatic potential at the slab's middle atoms, less the slab's r²SCAN+rVV10 Fermi level. The range is the span of those atoms' line-ups. That span is between single sites of a thin, relaxed slab, and isn't the mean's error. In 173 test designs the innermost atoms alone moved the mean by at most about 0.25 eV.", "bulk_HSE06_and_r2SCAN_edges_seconds_on_16_CPUs": 7, "structure_relaxed_by_PET_MAD": {"cell_angstrom": [[-6.482, 2.952, 0.0], [-6.482, -11.807, 0.0], [0.0, 0.0, 30.663]], "elements": ["O", "O", "O", "O", "O", "Ti", "Ti", "Ti", "Ti", "Ti", "Ti", "Ti", "Ti", "Ti", "Ti", "O", "O", "O", "O", "O", "O", "O", "O", "O", "O", "O", "O", "O", "O", "O", "O", "O", "O", "O", "O", "Ti", "Ti", "Ti", "Ti", "Ti", "Ti", "Ti", "Ti", "Ti", "Ti", "O", "O", "O", "O", "O", "O", "O", "O", "O", "O", "O", "O", "O", "O", "O", "O", "O", "O", "O", "O", "Ti", "Ti", "Ti", "Ti", "Ti", "Ti", "Ti", "Ti", "Ti", "Ti", "O", "O", "O", "O", "O", "O", "O", "O", "O", "O", "O", "O", "O", "O", "O", "Na", "Na", "Na", "Na", "Na", "Na", "Na", "Na", "Na", "Na", "Na", "Na", "Na", "Na", "Na", "Na", "Na", "Na", "Na", "Na", "Na", "Na", "Na", "Na", "Na", "Na", "Na", "Na", "Na", "Na", "Na", "Na"], "positions_angstrom": [[-9.721, -8.846, 5.5], [-9.721, -5.894, 5.5], [-3.239, -5.894, 5.5], [-3.239, 0.01, 5.5], [-3.239, -2.942, 5.5], [-6.48, -8.854, 6.844], [-6.48, -5.902, 6.844], [-6.48, -2.95, 6.844], [-12.962, -8.854, 6.844], [-6.48, 0.002, 6.844], [-9.721, -7.364, 6.58], [-9.721, -4.412, 6.58], [-3.239, -4.412, 6.58], [-9.721, -10.316, 6.58], [-3.239, -1.46, 6.58], [-11.76, -7.372, 6.556], [-5.279, -7.372, 6.556], [-5.279, -4.42, 6.556], [-5.279, 1.484, 6.556], [-5.279, -1.468, 6.556], [-7.681, -7.371, 6.554], [-7.681, -4.42, 6.554], [-7.681, -1.468, 6.554], [-7.681, -10.323, 6.554], [-1.199, -1.468, 6.554], [-9.721, -8.854, 8.021], [-9.721, -5.902, 8.021], [-9.721, -2.95, 8.021], [-3.239, 0.001, 8.021], [-3.239, -2.95, 8.021], [-6.482, -8.854, 8.69], [-6.482, -5.902, 8.69], [-6.482, -2.95, 8.69], [-6.482, -11.806, 8.69], [-6.482, 0.002, 8.69], [-9.723, -8.856, 9.963], [-9.723, -5.904, 9.963], [-3.241, -5.904, 9.963], [-3.241, -0.0, 9.963], [-3.241, -2.952, 9.963], [-6.482, -7.38, 9.963], [-6.482, -4.428, 9.963], [-6.482, -1.476, 9.963], [-6.482, -10.331, 9.963], [-6.482, 1.476, 9.963], [-8.454, -7.38, 9.963], [-8.454, -4.428, 9.963], [-8.454, -1.476, 9.963], [-8.454, -10.331, 9.963], [-1.972, -1.476, 9.963], [-10.991, -7.38, 9.963], [-4.509, -7.38, 9.963], [-4.509, -4.428, 9.963], [-4.509, 1.476, 9.963], [-4.509, -1.476, 9.963], [-6.49, -8.857, 11.3], [-6.482, -5.907, 11.312], [-6.48, -2.949, 11.314], [-6.476, -11.806, 11.302], [-6.468, 0.002, 11.302], [-9.721, -8.851, 12.064], [-9.735, -5.915, 12.069], [-9.728, -2.954, 12.055], [-3.231, -0.012, 12.071], [-3.231, -2.953, 12.065], [-6.525, -8.858, 13.096], [-6.5, -5.91, 13.115], [-6.465, -2.948, 13.118], [-6.469, -11.807, 13.099], [-6.434, 0.006, 13.098], [-9.76, -7.255, 13.366], [-9.752, -4.304, 13.343], [-3.213, -4.308, 13.336], [-9.711, -10.206, 13.34], [-3.196, -1.349, 13.374], [-11.742, -7.36, 13.551], [-5.27, -7.416, 13.56], [-5.259, -4.449, 13.54], [-5.242, 1.494, 13.555], [-5.24, -1.484, 13.538], [-7.721, -7.388, 13.541], [-7.707, -4.419, 13.538], [-7.692, -1.446, 13.561], [-7.712, -10.367, 13.556], [-1.214, -1.493, 13.542], [-9.684, -8.9, 14.663], [-9.641, -5.919, 14.68], [-3.233, -5.934, 14.638], [-3.288, -0.019, 14.676], [-3.307, -3.003, 14.676], [-4.425, -1.501, 16.018], [-7.954, -0.443, 15.873], [-4.658, -4.733, 15.876], [-8.318, -4.223, 15.898], [-8.52, -7.474, 16.004], [-5.008, -8.574, 15.858], [-11.279, -9.936, 15.908], [-8.106, -10.931, 15.898], [-4.424, 0.118, 19.276], [-1.158, -1.361, 19.04], [-6.707, -2.567, 18.989], [-3.47, -4.015, 19.293], [-9.367, -5.06, 19.308], [-6.134, -6.473, 18.972], [-11.689, -7.688, 19.046], [-8.408, -9.157, 19.258], [-3.957, -1.938, 22.186], [-7.198, -0.462, 22.186], [-6.388, -4.521, 22.186], [-9.629, -3.045, 22.186], [-8.819, -7.104, 22.186], [-5.578, -8.579, 22.186], [-11.249, -9.686, 22.186], [-8.008, -11.162, 22.186], [-4.362, 0.092, 25.163], [-1.122, -1.384, 25.163], [-6.793, -2.491, 25.163], [-3.552, -3.967, 25.163], [-9.224, -5.074, 25.163], [-5.983, -6.55, 25.163], [-11.654, -7.657, 25.163], [-8.414, -9.133, 25.163]]}, "structure_relaxed_by_DFT": {"cell_angstrom": [[-6.482, 2.952, 0.0], [-6.482, -11.807, 0.0], [0.0, 0.0, 43.72]], "elements": ["O", "O", "O", "O", "O", "Ti", "Ti", "Ti", "Ti", "Ti", "Ti", "Ti", "Ti", "Ti", "Ti", "O", "O", "O", "O", "O", "O", "O", "O", "O", "O", "O", "O", "O", "O", "O", "O", "O", "O", "O", "O", "Ti", "Ti", "Ti", "Ti", "Ti", "Ti", "Ti", "Ti", "Ti", "Ti", "O", "O", "O", "O", "O", "O", "O", "O", "O", "O", "O", "O", "O", "O", "O", "O", "O", "O", "O", "O", "Ti", "Ti", "Ti", "Ti", "Ti", "Ti", "Ti", "Ti", "Ti", "Ti", "O", "O", "O", "O", "O", "O", "O", "O", "O", "O", "O", "O", "O", "O", "O", "O", "O", "O", "O", "O", "Ti", "Ti", "Ti", "Ti", "Ti", "Ti", "Ti", "Ti", "Ti", "Ti", "O", "O", "O", "O", "O", "O", "O", "O", "O", "O", "O", "O", "O", "O", "O", "O", "O", "O", "O", "O", "Ti", "Ti", "Ti", "Ti", "Ti", "Ti", "Ti", "Ti", "Ti", "Ti", "O", "O", "O", "O", "O", "O", "O", "O", "O", "O", "O", "O", "O", "O", "O", "O", "O", "O", "O", "O", "Ti", "Ti", "Ti", "Ti", "Ti", "Ti", "Ti", "Ti", "Ti", "Ti", "O", "O", "O", "O", "O", "O", "O", "O", "O", "O", "O", "O", "O", "O", "O", "O", "O", "O", "O", "O", "Ti", "Ti", "Ti", "Ti", "Ti", "Ti", "Ti", "Ti", "Ti", "Ti", "O", "O", "O", "O", "O", "O", "O", "O", "O", "O", "O", "O", "O", "O", "O", "Na", "Na", "Na", "Na", "Na", "Na", "Na", "Na", "Na", "Na", "Na", "Na", "Na", "Na", "Na", "Na", "Na", "Na", "Na", "Na", "Na", "Na", "Na", "Na", "Na", "Na", "Na", "Na", "Na", "Na", "Na", "Na"], "positions_angstrom": [[-9.662, -8.849, 5.552], [-9.662, -5.897, 5.552], [-9.662, -2.945, 5.552], [-3.18, 0.007, 5.552], [-9.662, 0.007, 5.552], [-6.421, -8.849, 7.058], [-6.421, -5.897, 7.059], [-6.421, -2.945, 7.059], [0.061, 0.007, 7.058], [-6.421, 0.007, 7.058], [-9.662, -7.373, 6.618], [-9.662, -4.421, 6.618], [-9.662, -1.469, 6.618], [-3.18, 1.483, 6.618], [-9.662, 1.483, 6.618], [-11.682, -7.373, 6.714], [-11.682, -4.421, 6.714], [-11.682, -1.469, 6.714], [-5.2, 1.483, 6.714], [-11.682, 1.483, 6.714], [-7.642, -7.373, 6.714], [-7.642, -4.421, 6.714], [-7.642, -1.469, 6.714], [-1.16, 1.483, 6.714], [-7.642, 1.483, 6.714], [-9.662, -8.849, 8.102], [-9.662, -5.897, 8.102], [-9.662, -2.945, 8.102], [-3.18, 0.007, 8.102], [-9.662, 0.007, 8.102], [-6.421, -8.844, 21.892], [-6.42, -5.89, 21.902], [-6.419, -2.951, 21.903], [0.064, 0.005, 21.89], [-6.417, 0.001, 21.894], [-9.66, -8.846, 23.13], [-9.662, -5.896, 23.16], [-9.66, -2.944, 23.126], [-3.176, 0.006, 23.146], [-9.658, 0.009, 23.147], [-6.42, -7.366, 23.061], [-6.419, -4.42, 23.082], [-6.418, -1.475, 23.065], [0.063, 1.486, 23.047], [-6.417, 1.479, 23.05], [-8.376, -7.371, 23.216], [-8.376, -4.421, 23.23], [-8.372, -1.471, 23.22], [-1.892, 1.482, 23.217], [-8.37, 1.481, 23.216], [-10.949, -7.372, 23.213], [-10.948, -4.421, 23.22], [-10.946, -1.469, 23.224], [-4.462, 1.481, 23.219], [-10.943, 1.481, 23.219], [-6.429, -8.85, 24.466], [-6.422, -5.905, 24.49], [-6.416, -2.939, 24.493], [0.067, 0.007, 24.461], [-6.408, 0.007, 24.47], [-9.66, -8.837, 25.222], [-9.672, -5.904, 25.242], [-9.668, -2.938, 25.226], [-3.168, -0.0, 25.241], [-9.654, 0.011, 25.23], [-6.454, -8.845, 26.236], [-6.441, -5.902, 26.267], [-6.402, -2.933, 26.27], [0.072, 0.012, 26.229], [-6.386, 0.015, 26.241], [-9.703, -7.249, 26.551], [-9.679, -4.29, 26.504], [-9.649, -1.347, 26.486], [-3.17, 1.611, 26.472], [-9.614, 1.612, 26.562], [-11.683, -7.354, 26.7], [-11.684, -4.446, 26.731], [-11.679, -1.48, 26.708], [-5.182, 1.508, 26.7], [-11.669, 1.492, 26.718], [-7.655, -7.379, 26.714], [-7.645, -4.406, 26.706], [-7.639, -1.435, 26.722], [-1.167, 1.46, 26.705], [-7.632, 1.484, 26.696], [-9.625, -8.883, 27.802], [-9.593, -5.904, 27.835], [-9.651, -2.965, 27.8], [-3.226, 0.002, 27.831], [-9.716, -0.025, 27.818], [-3.179, -8.849, 18.672], [-3.178, -5.898, 18.67], [-3.178, -2.945, 18.671], [3.304, 0.008, 18.67], [-3.178, 0.005, 18.671], [-6.421, -8.847, 19.838], [-6.418, -5.896, 19.846], [-6.42, -2.946, 19.846], [0.064, 0.006, 19.834], [-6.418, 0.005, 19.839], [-3.178, -7.379, 19.881], [-3.178, -4.418, 19.868], [-3.176, -1.47, 19.891], [3.302, 1.486, 19.885], [-3.178, 1.481, 19.868], [-5.155, -7.372, 19.929], [-5.154, -4.422, 19.928], [-5.154, -1.471, 19.929], [1.326, 1.483, 19.927], [-5.154, 1.482, 19.926], [-7.684, -7.372, 19.928], [-7.684, -4.421, 19.929], [-7.683, -1.471, 19.929], [-1.202, 1.482, 19.926], [-7.683, 1.482, 19.927], [-3.179, -8.847, 21.237], [-3.178, -5.898, 21.234], [-3.177, -2.946, 21.235], [3.303, 0.006, 21.232], [-3.177, 0.006, 21.236], [0.062, -8.848, 15.384], [0.062, -5.898, 15.384], [0.062, -2.946, 15.382], [6.544, 0.007, 15.382], [0.062, 0.006, 15.382], [-3.179, -8.849, 16.554], [-3.178, -5.897, 16.557], [-3.179, -2.945, 16.555], [3.303, 0.007, 16.556], [-3.178, 0.006, 16.555], [0.063, -7.373, 16.659], [0.062, -4.423, 16.656], [0.064, -1.471, 16.651], [6.544, 1.485, 16.655], [0.062, 1.484, 16.65], [-1.906, -7.373, 16.664], [-1.906, -4.421, 16.664], [-1.906, -1.47, 16.663], [4.576, 1.483, 16.664], [-1.906, 1.482, 16.664], [-4.452, -7.373, 16.664], [-4.452, -4.421, 16.665], [-4.451, -1.47, 16.664], [2.03, 1.483, 16.663], [-4.452, 1.482, 16.664], [0.062, -8.849, 17.937], [0.063, -5.897, 17.938], [0.062, -2.945, 17.935], [6.544, 0.007, 17.934], [0.062, 0.006, 17.933], [3.302, -8.849, 12.115], [3.302, -5.897, 12.115], [3.302, -2.945, 12.114], [9.784, 0.007, 12.115], [3.302, 0.007, 12.115], [0.062, -8.848, 13.462], [0.062, -5.897, 13.462], [0.062, -2.945, 13.46], [6.544, 0.007, 13.46], [0.062, 0.007, 13.459], [3.303, -7.373, 13.298], [3.303, -4.421, 13.296], [3.303, -1.469, 13.298], [9.784, 1.483, 13.297], [3.303, 1.483, 13.297], [1.324, -7.373, 13.392], [1.325, -4.421, 13.392], [1.324, -1.469, 13.392], [7.806, 1.483, 13.392], [1.324, 1.483, 13.392], [-1.201, -7.373, 13.392], [-1.201, -4.421, 13.392], [-1.201, -1.469, 13.392], [5.28, 1.483, 13.392], [-1.201, 1.483, 13.392], [3.303, -8.849, 14.673], [3.303, -5.897, 14.672], [3.303, -2.945, 14.672], [9.784, 0.007, 14.673], [3.303, 0.006, 14.673], [6.543, -8.849, 8.851], [6.543, -5.897, 8.85], [6.543, -2.945, 8.85], [13.025, 0.007, 8.851], [6.543, 0.007, 8.85], [3.302, -8.849, 9.93], [3.302, -5.897, 9.93], [3.302, -2.945, 9.93], [9.784, 0.007, 9.93], [3.302, 0.007, 9.93], [6.543, -7.373, 10.24], [6.543, -4.421, 10.239], [6.543, -1.469, 10.239], [13.025, 1.483, 10.241], [6.543, 1.483, 10.24], [4.587, -7.373, 10.102], [4.587, -4.421, 10.102], [4.587, -1.469, 10.102], [11.068, 1.483, 10.103], [4.587, 1.483, 10.102], [2.018, -7.373, 10.103], [2.018, -4.421, 10.103], [2.018, -1.469, 10.102], [8.5, 1.483, 10.103], [2.018, 1.483, 10.102], [6.543, -8.849, 11.418], [6.543, -5.897, 11.417], [6.543, -2.945, 11.417], [13.025, 0.007, 11.418], [6.543, 0.007, 11.417], [-4.375, -1.499, 29.172], [-7.965, -0.698, 29.027], [-4.626, -4.714, 29.027], [-8.229, -4.236, 29.044], [-8.469, -7.456, 29.169], [-4.899, -8.297, 29.017], [-11.195, -9.958, 29.031], [-8.064, -10.851, 29.024], [-4.347, 0.105, 32.368], [-1.072, -1.402, 32.074], [-6.685, -2.559, 32.072], [-3.451, -4.009, 32.385], [-9.338, -5.024, 32.388], [-6.1, -6.46, 32.071], [-11.689, -7.643, 32.081], [-8.403, -9.136, 32.352], [-3.96, -1.942, 35.239], [-7.2, -0.466, 35.239], [-6.39, -4.525, 35.239], [-9.631, -3.049, 35.239], [-8.821, -7.108, 35.239], [-5.58, -8.584, 35.239], [-11.252, -9.691, 35.239], [-8.011, -11.167, 35.239], [-4.365, 0.087, 38.216], [-1.124, -1.389, 38.216], [-6.795, -2.496, 38.216], [-3.554, -3.972, 38.216], [-9.226, -5.078, 38.216], [-5.985, -6.554, 38.216], [-11.657, -7.661, 38.216], [-8.416, -9.137, 38.216]]}, "work_of_adhesion_is_capped": "The calculated work to part is larger than the metal's own work of cohesion, so the work of adhesion is the latter. The work to part is the interface's, and a margin of under about 0.1 J/m² doesn't settle which would break first.", "notes_on_the_results": {"warnings": ["The first layer's atoms have moved sideways against one another by 0.9 Å in rms, so that layer has turned or rearranged under the rest of the film, and the results are for that structure.", "The ceramic's top, from which the height is taken, is at its highest O, and 0.20 Å above the bare face's. Of the atoms in its outer 1 Å, 15 of 15 O have risen by 0.17 to 0.24 Å.", "The energies of rutile's (110) slabs swing between odd and even numbers of layers. The work to part is 1.37 J/m² on six layers and 1.49 on seven, and thicker slabs weren't tried under this film.", "By PET-MAD's energies of known phases, these two would react, by 0.20 eV an atom. This is their contact before any new phase has grown."], "why_null": "work_to_part_before_sides_relax_J_per_m2, work_to_part_by_PET_MAD_J_per_m2 and given_back_as_sides_relax_J_per_m2 weren't calculated for the slabs that give the work to part. Values of electron_barrier_with_HSE06_edges_eV and barrier_range_over_the_middle_atoms_eV that aren't known to be sound are left out."}, "run_times": ["search of a film's placings with PET-MAD (122 atoms): 155 s on 16 vCPUs (AMD EPYC).", "r²SCAN+rVV10 relaxation of a slab, 5 runs (32 to 122 atoms): 26 to 787 s each on 16 vCPUs (AMD EPYC, Intel Xeon).", "r²SCAN+rVV10 relaxation of a joined cell, 2 runs (212 to 242 atoms): 338 to 1,326 s each on 32 vCPUs (AMD EPYC, Intel Xeon).", "r²SCAN+rVV10 relaxation of a bare slab, 4 runs (180 to 210 atoms): 73 to 414 s each on 32 vCPUs (Intel Xeon).", "r²SCAN+rVV10 relaxation of a bare film in the DFT code, 4 runs (32 atoms): 19 to 92 s each on 16 vCPUs (AMD EPYC)."]}